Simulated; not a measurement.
{"material": "amorphous SiO₂/largely crystalline HfO₂ with an oxide layer of 50% Al and 50% W", "family": "dipole layers between amorphous silica and largely crystalline hafnia", "design": {"dopant": "Al", "codopant": "W", "share": 50}, "added_cations_1e14_per_cm2": {"Al": 3.63, "W": 3.63}, "method": "Learned potentials made this structure. NEP89 quenched the two films, and PET-MAD relaxed them, and then, with every mass set to 25 u, melted the middle of the stack at 5000 K, held it at 3200 K for 4.5 ps, cooled it to 1400 K in 9 ps and then to 100 K, and relaxed it. r²SCAN at 500 eV (PAW, Γ point, dipole correction) then relaxed it for up to 12 steps, towards 0.12 eV/Å. Atoms tagged 0 stayed where the potentials put them, and those tagged 2 moved as one body. The undoped stacks' and crystalline oxides' values were calculated beforehand in the DFT code, with the same PAW files. A threshold shift is the vacuum step of a blank, which is the same stack with a layer of HfO₂, less this stack's.", "check_against_measurements": "This method missed its check: for six elements, differences between mean shifts were 0.32 V off, where 0.25 was allowed and predicting no change gives 0.44. That supports a large change's direction, and not its size. The other quantities are unchecked. Measured with Al alone, in other stacks: +40 mV for each 10¹⁴/cm² (Suarez-Segovia et al., IEEE Electron Device Letters), and +0.12 V for 0.56 nm of its oxide (Zheng et al., IEEE Transactions on Electron Devices, 2022). No measured shift was compared for W.", "limits": "There is no silicon channel, gate metal or fixed charge, and the layer was put at the interface by hand. The potentials have no explicit long-range electrostatics. PET-MAD's energies favour large dipoles more than r²SCAN's do, so it probably exaggerates differences between layers. The slab's free faces can set its gap. The melt's height is fixed by an assumed volume for each oxide, which the added thickness mostly repeats.", "note": "This is one small glass. Its step scatters from glass to glass by 0.6 to 1.2 V, depending on the layer, so only the mean of many is a prediction. A state's shares are as the DFT code divides it among the atoms, and another division would give other shares.", "zero_of_the_shifts": "The blank only adds HfO₂ to HfO₂, which should shift nothing, yet its vacuum step lies 0.26 ± 0.05 V from that of the stack with no layer, for an unknown cause. So the zero of these shifts is unsure by about that much, and those from the blank were mostly more negative than the measured ones.", "threshold_shift_of_all_cells_V": {"mean": 0.095, "standard_error": 0.073, "cells": 124, "mean_from_the_stack_with_no_layer": 0.362}, "r2SCAN": {"vacuum_step_hafnia_less_silica_eV": -1.34, "slab_gap_eV": 2.953, "highest_filled_state_shares": {"O": 0.95, "Si": 0.0, "Hf": 0.04, "W": 0.01, "Al": 0.0}, "lowest_empty_state_shares": {"O": 0.37, "Si": 0.01, "Hf": 0.02, "W": 0.59, "Al": 0.01}, "threshold_shift_V": -0.5, "largest_force_left_eV_per_angstrom": 0.112, "dopants": {"Al": {"effective_coordination_number": 3.99, "oxygen_bond_angstrom": 1.774, "share_of_its_oxygens_on_Si": 0.62, "share_of_its_oxygens_on_Hf": 0.15}, "W": {"effective_coordination_number": 4.65, "oxygen_bond_angstrom": 1.84, "share_of_its_oxygens_on_Si": 0.11, "share_of_its_oxygens_on_Hf": 0.72}}, "Si_O_Si_bridges": 42, "oxygens_on_one_Si": 12, "O_O_bonds": 0}, "structure_from_the_learned_potentials": {"cell_angstrom": [10.5, 10.5, 30.0], "elements": "O Si O Si O O Si Si O Si O Si O O O O Si O O O O Si Si O O O Si O O O O O Si O O O O Si O O O O Si O O Si Si Si O O O Si O O Si O O O O O O Si Si O O O O O Si Si Si Si O Hf O O Hf O O O Hf Hf O O O Hf O Hf O Hf O O Hf O O O O Hf O O O O O Hf Hf O O Hf Hf O O Hf Hf O Hf O O Hf O O O O O O O O Hf O Hf O Hf O O O O O O Hf O O O Hf Hf Hf O W W O O O O O Al O Al O O W O O W O Al O O O O O Al O", "tags": "00111000011111000101011110011001010101110110101111110011011000000000001111222222211212111121222212111111212122222222212111122221112212121111211111111111111111111111111111", "positions_angstrom": [[10.264, 2.8, 5.571], [2.263, 7.018, 7.115], [4.465, 5.786, 12.787], [8.459, 1.127, 13.948], [3.898, 7.81, 10.706], [3.798, 2.827, 8.36], [10.419, 5.594, 7.61], [8.931, 3.667, 6.079], [3.517, 6.931, 6.112], [4.821, 8.501, 11.783], [5.301, 1.785, 10.028], [3.965, 2.658, 9.921], [7.169, 5.865, 12.849], [4.921, 10.079, 11.264], [2.628, 7.058, 8.696], [5.298, 7.05, 7.936], [6.586, 6.3, 8.528], [9.497, 0.333, 14.874], [7.691, 7.498, 8.593], [8.707, 6.833, 10.862], [1.378, 5.684, 6.932], [1.554, 1.481, 11.516], [3.39, 8.968, 14.616], [9.043, 2.426, 9.992], [0.754, 0.15, 11.112], [4.754, 1.205, 6.419], [3.985, 2.627, 6.756], [7.121, 0.412, 10.938], [2.266, 1.247, 12.953], [5.816, 10.239, 8.389], [1.142, 0.468, 6.201], [4.225, 8.539, 13.284], [9.658, 3.0, 8.641], [4.85, 1.842, 13.019], [2.437, 2.69, 6.207], [2.914, 3.753, 12.893], [10.167, 6.987, 8.387], [7.183, 6.566, 11.373], [4.196, 4.054, 10.677], [8.221, 2.631, 14.58], [7.506, 3.908, 5.293], [1.268, 8.155, 10.63], [5.894, 0.298, 9.935], [3.308, 9.922, 7.511], [0.561, 2.746, 11.561], [5.055, 7.336, 6.349], [0.527, 9.481, 10.051], [9.056, 7.579, 9.446], [6.451, 5.826, 10.094], [9.096, 1.353, 12.48], [9.475, 9.08, 9.84], [3.491, 4.883, 11.889], [1.452, 8.335, 6.607], [1.031, 9.946, 8.607], [2.489, 7.166, 10.29], [2.715, 1.806, 10.448], [5.306, 8.948, 6.125], [2.352, 5.798, 11.154], [6.327, 7.93, 11.697], [5.923, 6.235, 5.483], [10.247, 4.506, 8.793], [1.723, 9.815, 7.186], [6.281, 4.722, 6.054], [6.855, 5.044, 7.544], [4.933, 3.802, 6.126], [8.547, 2.899, 7.462], [9.44, 5.187, 6.389], [0.447, 2.175, 8.056], [0.943, 2.064, 6.486], [4.836, 10.209, 7.083], [3.386, 2.306, 13.456], [9.439, 2.637, 11.562], [8.251, 6.961, 16.994], [0.307, 9.569, 15.496], [0.622, 6.403, 24.643], [0.617, 8.844, 24.705], [9.371, 2.456, 24.282], [2.367, 6.452, 22.685], [4.117, 6.402, 24.642], [2.368, 1.204, 22.701], [2.368, 7.698, 24.274], [4.3, 4.06, 19.273], [6.146, 2.954, 19.52], [9.368, 9.177, 22.892], [4.271, 5.342, 20.933], [5.87, 2.456, 24.282], [4.29, 9.991, 15.446], [5.737, 1.229, 20.499], [4.977, 8.445, 17.584], [2.294, 6.461, 20.462], [5.865, 6.456, 22.684], [5.938, 1.859, 16.32], [0.621, 5.039, 23.167], [2.368, 3.922, 22.885], [7.619, 8.845, 24.707], [0.619, 3.601, 24.701], [7.568, 0.494, 20.999], [9.368, 7.7, 24.275], [0.971, 2.206, 19.831], [5.837, 8.547, 19.999], [7.632, 5.365, 21.034], [7.696, 3.905, 17.13], [4.192, 10.429, 21.07], [9.542, 6.583, 20.603], [4.119, 10.291, 23.183], [0.64, 0.044, 21.139], [9.371, 6.452, 22.688], [0.451, 3.999, 19.134], [7.62, 10.292, 23.185], [5.87, 3.927, 22.888], [7.62, 1.159, 24.66], [2.369, 2.454, 24.283], [0.619, 10.291, 23.184], [9.372, 3.922, 22.883], [7.622, 5.039, 23.164], [0.622, 1.157, 24.659], [4.117, 8.843, 24.703], [9.493, 1.092, 20.44], [4.12, 1.157, 24.658], [3.064, 7.59, 15.624], [3.881, 2.463, 20.512], [0.601, 5.085, 21.026], [0.892, 3.278, 17.14], [5.87, 9.181, 22.895], [7.622, 3.601, 24.698], [5.869, 1.208, 22.701], [5.868, 7.699, 24.274], [3.428, 2.428, 17.91], [8.568, 8.804, 18.143], [3.269, 7.297, 18.63], [4.118, 5.038, 23.166], [2.368, 9.177, 22.892], [5.232, 0.18, 18.785], [9.37, 1.203, 22.702], [0.687, 7.571, 20.225], [7.617, 6.404, 24.638], [9.294, 10.451, 18.927], [2.372, 0.998, 20.571], [2.342, 4.771, 19.221], [8.096, 7.686, 19.836], [4.118, 3.6, 24.699], [7.664, 4.261, 18.982], [5.682, 0.031, 16.793], [6.079, 6.662, 20.598], [7.401, 9.691, 16.869], [4.266, 6.886, 16.792], [2.213, 2.195, 16.663], [9.444, 5.364, 18.995], [3.628, 7.969, 20.895], [3.076, 2.497, 15.08], [5.908, 5.518, 18.961], [9.071, 5.277, 14.81], [8.075, 4.358, 13.685], [10.27, 8.574, 17.124], [6.962, 3.115, 15.796], [2.692, 10.074, 19.119], [9.075, 2.934, 19.681], [4.108, 8.936, 19.402], [1.909, 9.439, 14.344], [8.718, 3.92, 12.147], [9.648, 6.579, 15.923], [6.413, 4.26, 14.552], [6.054, 0.707, 12.404], [4.001, 5.186, 17.215], [5.494, 6.687, 15.462], [10.104, 7.849, 14.676], [1.525, 0.577, 16.624], [7.045, 0.363, 13.775], [5.734, 5.736, 13.953], [0.493, 5.897, 16.774]]}, "structure_after_r2SCAN": {"cell_angstrom": [10.5, 10.5, 30.0], "elements": "O Si O Si O O Si Si O Si O Si O O O O Si O O O O Si Si O O O Si O O O O O Si O O O O Si O O O O Si O O Si Si Si O O O Si O O Si O O O O O O Si Si O O O O O Si Si Si Si O Hf O O Hf O O O Hf Hf O O O Hf O Hf O Hf O O Hf O O O O Hf O O O O O Hf Hf O O Hf Hf O O Hf Hf O Hf O O Hf O O O O O O O O Hf O Hf O Hf O O O O O O Hf O O O Hf Hf Hf O W W O O O O O Al O Al O O W O O W O Al O O O O O Al O", "tags": "00111000011111000101011110011001010101110110101111110011011000000000001111222222211212111121222212111111212122222222212111122221112212121111211111111111111111111111111111", "positions_angstrom": [[10.264, 2.8, 5.571], [2.263, 7.018, 7.115], [4.614, 5.751, 12.753], [8.637, 1.076, 13.886], [3.974, 7.823, 10.669], [3.798, 2.827, 8.36], [10.419, 5.594, 7.61], [8.931, 3.667, 6.079], [3.517, 6.931, 6.112], [4.96, 8.498, 11.699], [5.431, 1.839, 9.957], [4.063, 2.662, 9.904], [7.299, 5.841, 12.798], [5.024, 10.084, 11.207], [2.628, 7.058, 8.696], [5.298, 7.05, 7.936], [6.586, 6.3, 8.528], [9.696, 0.282, 14.781], [7.691, 7.498, 8.593], [8.787, 6.774, 10.812], [1.378, 5.684, 6.932], [1.655, 1.47, 11.489], [3.607, 8.871, 14.549], [9.071, 2.369, 9.967], [0.853, 0.139, 11.103], [4.754, 1.205, 6.419], [3.985, 2.627, 6.756], [7.214, 0.426, 10.895], [2.318, 1.281, 12.959], [5.816, 10.239, 8.389], [1.142, 0.468, 6.201], [4.486, 8.503, 13.234], [9.658, 3.0, 8.641], [4.956, 1.806, 12.932], [2.437, 2.69, 6.207], [3.032, 3.748, 12.874], [10.167, 6.987, 8.387], [7.27, 6.529, 11.326], [4.264, 4.07, 10.638], [8.421, 2.581, 14.509], [7.506, 3.908, 5.293], [1.324, 8.154, 10.638], [5.968, 0.331, 9.908], [3.308, 9.922, 7.511], [0.664, 2.739, 11.448], [5.055, 7.336, 6.349], [0.566, 9.468, 10.059], [9.071, 7.585, 9.429], [6.493, 5.784, 10.08], [9.25, 1.301, 12.413], [9.508, 9.07, 9.867], [3.591, 4.887, 11.871], [1.452, 8.335, 6.607], [1.031, 9.946, 8.607], [2.55, 7.176, 10.293], [2.877, 1.751, 10.483], [5.306, 8.948, 6.125], [2.446, 5.82, 11.176], [6.459, 7.93, 11.571], [5.923, 6.235, 5.483], [10.247, 4.506, 8.793], [1.723, 9.815, 7.186], [6.281, 4.722, 6.054], [6.855, 5.044, 7.544], [4.933, 3.802, 6.126], [8.547, 2.899, 7.462], [9.44, 5.187, 6.389], [0.447, 2.175, 8.056], [0.943, 2.064, 6.486], [4.836, 10.209, 7.083], [3.508, 2.292, 13.398], [9.543, 2.595, 11.501], [8.592, 6.792, 16.918], [0.513, 9.48, 15.308], [1.03, 6.142, 24.509], [1.025, 8.584, 24.57], [9.779, 2.196, 24.147], [2.776, 6.191, 22.55], [4.525, 6.141, 24.507], [2.777, 0.944, 22.566], [2.776, 7.437, 24.139], [4.672, 3.791, 19.179], [6.543, 2.728, 19.435], [9.776, 8.916, 22.757], [4.655, 5.021, 20.847], [6.279, 2.196, 24.148], [4.462, 9.918, 15.395], [6.145, 0.992, 20.375], [5.249, 8.328, 17.413], [2.725, 6.21, 20.356], [6.273, 6.195, 22.549], [6.172, 1.757, 16.249], [1.029, 4.779, 23.032], [2.777, 3.662, 22.75], [8.028, 8.584, 24.572], [1.027, 3.341, 24.566], [7.97, 0.245, 20.866], [9.776, 7.44, 24.14], [1.347, 1.937, 19.73], [6.329, 8.372, 19.727], [7.998, 5.175, 20.894], [7.96, 3.767, 17.046], [4.599, 10.132, 20.924], [9.942, 6.376, 20.471], [4.527, 10.03, 23.048], [1.041, -0.221, 21.003], [9.78, 6.192, 22.553], [0.811, 3.752, 19.103], [8.028, 10.032, 23.05], [6.278, 3.666, 22.753], [8.028, 0.899, 24.525], [2.777, 2.194, 24.148], [1.027, 10.031, 23.049], [9.781, 3.662, 22.748], [8.03, 4.778, 23.029], [1.03, 0.897, 24.525], [4.525, 8.582, 24.568], [9.895, 0.847, 20.302], [4.528, 0.896, 24.524], [3.299, 7.472, 15.51], [4.28, 2.188, 20.407], [0.996, 4.835, 20.917], [1.186, 3.146, 17.091], [6.278, 8.92, 22.76], [8.03, 3.341, 24.563], [6.278, 0.948, 22.566], [6.276, 7.438, 24.139], [3.706, 2.163, 17.845], [8.852, 8.629, 17.994], [3.623, 7.093, 18.506], [4.527, 4.778, 23.031], [2.776, 8.917, 22.757], [5.589, 0.012, 18.648], [9.778, 0.943, 22.567], [1.137, 7.331, 20.18], [8.025, 6.144, 24.503], [9.672, 10.247, 18.775], [2.759, 0.734, 20.435], [2.732, 4.537, 19.127], [8.55, 7.509, 19.723], [4.526, 3.339, 24.564], [8.034, 4.073, 18.9], [5.964, -0.098, 16.639], [6.389, 6.481, 20.476], [7.683, 9.56, 16.746], [4.481, 6.721, 16.686], [2.478, 2.037, 16.591], [9.853, 5.144, 18.869], [4.291, 7.572, 20.742], [3.328, 2.452, 15.036], [6.236, 5.307, 18.867], [9.307, 5.222, 14.664], [8.238, 4.314, 13.621], [10.54, 8.441, 16.915], [7.165, 3.036, 15.723], [3.08, 9.789, 19.002], [9.452, 2.716, 19.583], [4.558, 8.729, 19.253], [2.139, 9.328, 14.198], [8.814, 3.873, 12.074], [9.949, 6.524, 15.741], [6.598, 4.194, 14.497], [6.193, 0.685, 12.378], [4.276, 5.001, 17.033], [5.752, 6.629, 15.387], [10.29, 7.805, 14.45], [1.75, 0.442, 16.48], [7.199, 0.337, 13.742], [5.898, 5.665, 13.898], [0.866, 5.849, 16.451]]}, "run_times": ["melt and quench of 2 cells with the learned potential PET-MAD, 64 runs (170 atoms): 2,884 to 5,459 s each on 4 vCPUs (AMD EPYC).", "r²SCAN relaxation, 127 runs (170 atoms): 126 to 1,342 s each on 16 vCPUs (AMD EPYC, Intel Xeon).", "HSE06 single point, 4 runs (170 atoms): 478 to 1,537 s each on 16 vCPUs (AMD EPYC, Intel Xeon)."]}